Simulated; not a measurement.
{"series": "The Si vacancy on ZrSi2 (C49)", "what_changes": "the face", "about": "These values are gathered from the members' own records, and the series may have further members that aren't given here. A pair of members is compared in the methods that have both. The methods disagree on it if two put it in opposite orders, each by more than any stated margin, and it's otherwise too close to tell if one is within that margin. Signs are counted likewise. A percentage is null where the mean size is within the margin. Agreement between methods doesn't show that they're right.", "quantities": [{"quantity": "its migration barrier in the easiest direction, in eV", "methods_and_checks": ["Plane-wave DFT, on the structures of each member's meta-GGA, which began from a learned potential's search. PBEsol and RPBE are single points. A migration barrier is the highest saddle of the lowest route found on which the defect advances without end, over the lowest form that has the same atoms, which needn't lie on that route. The faces are bare and relaxed, and are ideal cuts unless a note says otherwise. A plane's energy here is the mean of an ideal cut's two sides, so a single face of another plane can be lower. This method missed its lab check. The main method differed from 11 measured barriers of a metal's own adatom, on faces of Al, Cu, Ir, Rh and W, by 22% on average (9 too high), and gave no value for 1 more. Our limit for passing is 20%. Vacancies, formation energies and compounds' faces are unchecked."], "members": [{"member": "(001)", "note": "Its cell has 90 sites. From the route's own lowest form its barrier is 0.59 eV in r²SCAN. In r²SCAN the Si adatom on (001) forms for under 0.15 eV, so in equilibrium this face wouldn't stay as it was cut.", "r²SCAN": 0.98, "PBEsol": 0.96, "RPBE": 0.88}, {"member": "(021)", "note": "Its cell has 90 sites. From the route's own lowest form its barrier is 0.65 eV in r²SCAN. We chose this cut among ideal ones. In r²SCAN the Si adatom on (021) forms for under 0.15 eV, so in equilibrium this face wouldn't stay as it was cut."}, {"member": "(021), in a rearranged cut"}, {"member": "(110)"}, {"member": "(130)", "note": "Its cell has 76 sites. In r²SCAN the Si adatom on (130) forms for under 0.15 eV, so in equilibrium this face wouldn't stay as it was cut. In r²SCAN the Si vacancy on (130) forms for under 0.15 eV, so in equilibrium this face wouldn't stay as it was cut.", "r²SCAN": 0.17, "PBEsol": 0.24, "RPBE": 0.19}, {"member": "(130), reconstructed in a doubled cell", "note": "Its cell has 114 sites. Its face's top atoms have shifted, to a form that DFT puts under the ideal cut. Its lowest form, or one on its route, disturbs atoms half a cell apart, and so feels its own image. A larger cell could change its energies by more than in our tests. No wider cell was run, for its cost. In r²SCAN the Si adatom on (130) forms for under 0.15 eV, so in equilibrium this face wouldn't stay in this form.", "r²SCAN": 0.51, "PBEsol": 0.51, "RPBE": 0.5}]}, {"quantity": "its activation energy in the easiest direction, with its effective formation from the bulk at the exact composition, in eV", "methods_and_checks": ["Plane-wave DFT, on the structures of each member's meta-GGA, which began from a learned potential's search. PBEsol and RPBE are single points. A migration barrier is the highest saddle of the lowest route found on which the defect advances without end, over the lowest form that has the same atoms, which needn't lie on that route. The faces are bare and relaxed, and are ideal cuts unless a note says otherwise. A plane's energy here is the mean of an ideal cut's two sides, so a single face of another plane can be lower. This method missed its lab check. The main method differed from 11 measured barriers of a metal's own adatom, on faces of Al, Cu, Ir, Rh and W, by 22% on average (9 too high), and gave no value for 1 more. Our limit for passing is 20%. Vacancies, formation energies and compounds' faces are unchecked."], "members": [{"member": "(001)", "note": "Its cell has 90 sites. From the route's own lowest form its barrier is 0.59 eV in r²SCAN. In r²SCAN the Si adatom on (001) forms for under 0.15 eV, so in equilibrium this face wouldn't stay as it was cut.", "r²SCAN": 1.87, "PBEsol": 1.93, "RPBE": 1.72}, {"member": "(021)", "note": "Its cell has 90 sites. From the route's own lowest form its barrier is 0.65 eV in r²SCAN. We chose this cut among ideal ones. In r²SCAN the Si adatom on (021) forms for under 0.15 eV, so in equilibrium this face wouldn't stay as it was cut."}, {"member": "(021), in a rearranged cut"}, {"member": "(130), reconstructed in a doubled cell", "note": "Its cell has 114 sites. Its face's top atoms have shifted, to a form that DFT puts under the ideal cut. Its lowest form, or one on its route, disturbs atoms half a cell apart, and so feels its own image. A larger cell could change its energies by more than in our tests. No wider cell was run, for its cost. In r²SCAN the Si adatom on (130) forms for under 0.15 eV, so in equilibrium this face wouldn't stay in this form.", "r²SCAN": 0.66}]}]}